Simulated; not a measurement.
{"material": "A free film of monoclinic (P2₁/c) ZrO2 with (100) faces, 3 layers of cations thick, at its crystal's own lattice, bare", "series": ["A free film of ZrO2 with faces that come from the fluorite cube's {100}, 3 layers of cations thick, at its crystal's own lattice, bare. What changes is the phase and its face.", "A free film of monoclinic (P2₁/c) ZrO2 with (100) faces, at its crystal's own lattice, bare. What changes is the thickness.", "A free film of a compound in the phase monoclinic (P2₁/c) with (100) faces, 3 layers of cations thick, at its crystal's own lattice, bare. What changes is the compound."], "method": "Plane-wave PAW DFT in VASP 6.6.1, with static nuclei and a 600 eV cutoff, on a neutral periodic film of Zr6O12 with 14 Å of vacuum and a dipole correction. It was cut from the crystal's r²SCAN+rVV10 structure (indexed on a cell of 5.130, 5.234 and 5.291 Å at 90.0°, 99.1° and 90.0°), with a face of 5.234 × 5.291 Å at 90.0°. Energies are on a 2×2 k-mesh that is shifted off Γ. Levels are on a 2×2 one with Γ, which can miss a band's edge, and so are HSE06's energies, as differences from r²SCAN+rVV10's. One-shot HSE06 is HSE06's energy and levels on r²SCAN+rVV10's orbitals, without self-consistency. There is no vibrational energy, substrate or electrode. The learned potential PET-MAD, with an electrostatic term of ours, relaxed 308 arrangements of a face on 1 cut between the layers of cations, with the inside held, and then 28 whole films. It also relaxed 2 starts made from the forms that like films take at another thickness or strain, in a smaller cell or in a like compound. With steps from PET-MAD, r²SCAN+rVV10 relaxed 4 structures, and this is the lowest that keeps the phase. The others ended +0.03, +0.12 and -2.01 eV from it. No larger cell was searched, and no other phase unless this film or a like one fell into it. Every atom was free, with no symmetry. The other functionals' values are single points on that structure and on its crystal's. By our own marks, a film keeps its phase if at most a twentieth of its middle layers' bonds break, as few are new, and as vectors they lie within 0.42 Å of the crystal's on average. A bond that moves by over 1.2 Å counts as broken.", "known_errors": ["r²SCAN+rVV10's bare surface energies, as means over Wulff shapes, against 17 measured on oxides, nearly all by calorimetry on powders: 28% off on average (our mark is 25%), and 7 are too large in size; the changes between them are 79% off (mark 50%), and 37 of 49 go the right way. This missed our marks. The measurements disagree too: monoclinic ZrO2 has 3.45 J/m² by its heat of solution (Radha et al., 2009), and 1.93 by that of adsorbing water (Drazin and Castro, 2015).", "r²SCAN+rVV10's shifts of the outer atoms, against 18 from diffraction on TiO2, Al2O3, MgO and ZnO: 64% off on average (our mark is 40%), and 12 are too large in size; 16 of 18 have the right sign. This missed our marks.", "The crystals' ionisation energies in HSE06, one-shot or self-consistent, against 9 from photoemission on oxides and GaN: 7% off on average (our mark is 10%), and 3 are too large in size; the changes between them are 71% off (mark 50%), and 24 of 27 go the right way. This missed our marks.", "A search with twice the effort, from another seed, found a lower form, by over 0.02 J/m², in 0 of 40 bare films that keep their phase. The largest gain was 0.00 J/m², or 0% of their mean surface energy.", "The records give the forms so found, but a film with no such start may have missed as much.", "In PBEsol, Quantum ESPRESSO's energies for each area differ from VASP's by 1.1% on average, in 82 of our bare films.", "On average over the 319 of our bare ZrO2 films that had both, one-shot HSE06 differs from self-consistent HSE06 by 0.2% in the energy for each area, +0.05 eV (+0.6%) in the ionisation energy and +0.12 eV (+2.4%) in the gap."], "doubts": ["Some of these results are doubtful; see the notes after them."], "thickness_at_the_crystal's_density_nm": 0.76, "r²SCAN+rVV10_phase": "Of the 28 bonds that its middle has as cut, it has broken 0, and it has made 0 new. As vectors they lie 0.18 Å from the crystal's. The coordination there is 6.6. So it keeps its phase. It is only metastable, as another film that was found lies 2.01 eV a cell (336 meV per cation) lower in r²SCAN+rVV10, at the same lattice. Of the 28 bonds that that one's middle has as cut, it has broken 12, and it has made 2 new. As vectors they lie 1.01 Å from the crystal's. The coordination there is 5.7. So it has left its phase, as it was cut. Of the compound's crystals that we calculated, each turned and strained to fit, the nearest to its middle is tetragonal (P4₂/nmc), with the atoms a root-mean-square 0.34 Å off, and the next is non-polar orthorhombic (Pbcn), at 0.43 Å. That is no close fit.", "energies": {"about": "The film's energy over that of its crystal, for the area of its two faces, so it's their mean.", "surface_energy_J_per_m2": {"r²SCAN+rVV10": 2.308, "r²SCAN": 2.093, "PBEsol": 1.984, "LDA": 2.219, "one-shot HSE06": 1.99, "HSE06": 1.99, "spread_as_percent_of_the_main_value": 14}, "the_compound's_usual_phase": "monoclinic (P2₁/c)", "the_film's_energy_over_that_phase's_crystal_meV_per_cation": {"r²SCAN+rVV10": 1329.9, "r²SCAN": 1205.7, "PBEsol": 1143.3, "LDA": 1278.3, "one-shot HSE06": 1146.3, "HSE06": 1146.3}}, "r²SCAN+rVV10_stress": {"about": "The film's stress beyond its crystal's, as the mean of its two faces. It's positive where a face would shrink, and x is along the cell's first axis.", "surface_stress_N_per_m": {"xx": 1.9, "yy": -1.38, "xy": 0.0}}, "levels_eV": {"the_top's_vacuum_over_the_bottom's": {"r²SCAN+rVV10": -1.17, "r²SCAN": -1.18, "PBEsol": -1.09, "LDA": -1.09, "HSE06": -1.24}, "about_the_edges": "Against the vacuum beside each face. The film's own edges are its last filled and first empty levels, wherever in the film they lie. The crystal's edges are those of the bulk, placed by the mean potential at the middle layers' cations, so they leave out surface states and confinement.", "the_film's_own_edges": {"r²SCAN+rVV10": {"top": {"ionisation_energy": 5.73, "electron_affinity": 2.41}, "bottom": {"ionisation_energy": 6.91, "electron_affinity": 3.59}, "gap": 3.32}, "one-shot HSE06": {"top": {"ionisation_energy": 6.49, "electron_affinity": 2.12}, "bottom": {"ionisation_energy": 7.67, "electron_affinity": 3.3}, "gap": 4.37}, "HSE06": {"top": {"ionisation_energy": 6.41, "electron_affinity": 2.15}, "bottom": {"ionisation_energy": 7.65, "electron_affinity": 3.39}, "gap": 4.27}}, "the_crystal's_edges": {"r²SCAN+rVV10": {"top": {"ionisation_energy": 6.75, "electron_affinity": 2.61}, "bottom": {"ionisation_energy": 7.93, "electron_affinity": 3.78}, "gap": 4.14}, "one-shot HSE06": {"top": {"ionisation_energy": 7.49, "electron_affinity": 2.17}, "bottom": {"ionisation_energy": 8.66, "electron_affinity": 3.35}, "gap": 5.32}, "HSE06": {"top": {"ionisation_energy": 7.45, "electron_affinity": 2.23}, "bottom": {"ionisation_energy": 8.69, "electron_affinity": 3.47}, "gap": 5.22}}}, "r²SCAN+rVV10_structure": {"about": "Coordinations are Hoppe's effective ones, with their weighted bond lengths. An anion's charge is Bader's, with its hydrogens'. A face's anions are those down to 1.2 Å under its outer layer of cations.", "space_group_within_0.05_A": "Pc", "its_cut_leaves_two_like_faces": false, "the_crystal": {"coordination": 6.7, "bond_A": 2.143, "bader_charge_e": 2.67, "anions": ["4 O on 3 cations at 2.10 Å, -1.31 e", "4 O on 4 cations at 2.21 Å, -1.36 e"]}, "layers_of_cations_from_the_top": {"coordination": [4.5, 6.6, 5.3], "bond_A": [2.03, 2.142, 2.09], "bader_charge_e": [2.6, 2.66, 2.59]}, "spacings_between_them_A": [2.7, 2.245], "their_changes_from_the_crystal's_percent": [-3.6, -0.8], "each_face's_anions_and_any_foreign_ones_inside": {"top": ["2 O on 2 cations at 1.99 Å, -1.27 e", "2 O on 3 cations at 2.17 Å, -1.36 e"], "bottom": ["2 O on 2 cations at 1.98 Å, -1.21 e", "2 O on 4 cations at 2.27 Å, -1.38 e"]}, "cell_A": [[5.234, 0.0, 0.0], [0.0, 5.291, 0.0], [0.0, 0.0, 20.7]], "fractional_positions": {"O": "0.6936 0.2159 0.6619; 0.8075 0.7156 0.6618; 0.3462 0.5797 0.5867; 0.1546 0.0794 0.5866; 0.6487 0.9351 0.5377; 0.8524 0.4350 0.5377; 0.2432 0.8316 0.4573; 0.2581 0.3316 0.4573; 0.7605 0.7982 0.4243; 0.7407 0.2982 0.4243; 0.3152 0.7551 0.3382; 0.1859 0.2551 0.3381", "Zr": "0.5153 0.9227 0.6262; 0.9863 0.4226 0.6262; 0.9670 0.0759 0.4958; 0.5342 0.5760 0.4958; 0.0650 0.5572 0.3873; 0.4361 0.0572 0.3873"}}, "notes_on_the_results": {"doubts": ["Any faces with which it leaves its phase are passed over, so its faces needn't be those that it has at other thicknesses.", "No barrier towards the lower film was calculated, so this one may only rest on a shoulder on the way there."]}, "run_times": ["a crystal's r²SCAN+rVV10 relaxation in VASP, with steps from PET-MAD, 10 runs (12 to 24 atoms): 274 to 1,537 s each on 16 vCPUs (AMD EPYC, Intel Xeon).", "a search of the faces with the learned potential PET-MAD, 2 runs (18 atoms): 264 to 507 s each on 16 vCPUs (AMD EPYC).", "a film's r²SCAN+rVV10 relaxation in VASP, with steps from PET-MAD, 4 runs (18 atoms): 293 to 497 s each on 8 vCPUs (AMD EPYC, Intel Xeon).", "relaxations with the learned potential PET-MAD (18 atoms): 31 s on 8 vCPUs (AMD EPYC).", "a film's single points in VASP, in r²SCAN+rVV10, r²SCAN, PBEsol and the LDA, with Bader's charges by critic2 (18 atoms): 243 s on 8 vCPUs (AMD EPYC).", "a film's one-shot HSE06 single point in VASP, after one in r²SCAN+rVV10 (18 atoms): 122 s on 16 vCPUs (AMD EPYC).", "a film's HSE06 single point in VASP, after one in r²SCAN+rVV10 (18 atoms): 583 s on 16 vCPUs (Intel Xeon).", "a crystal's single points in VASP, in r²SCAN+rVV10, r²SCAN, PBEsol and the LDA, with Bader's charges by critic2 (12 atoms): 187 s on 8 vCPUs (AMD EPYC).", "a crystal's one-shot HSE06 single point in VASP, after one in r²SCAN+rVV10, 2 runs (12 atoms): 177 to 197 s each on 8 vCPUs (AMD EPYC).", "a crystal's HSE06 single point in VASP, after one in r²SCAN+rVV10 (12 atoms): 854 s on 16 vCPUs (AMD EPYC).", "a crystal's single points in VASP, in r²SCAN+rVV10, r²SCAN, PBEsol and the LDA, with Bader's charges by critic2 (12 atoms): 179 s on 16 vCPUs (AMD EPYC).", "a crystal's HSE06 single point in VASP, after one in r²SCAN+rVV10 (12 atoms): 1,148 s on 32 vCPUs (AMD EPYC).", "a crystal's r²SCAN+rVV10 relaxation in VASP, with steps from PET-MAD, 2 runs (12 atoms): 330 to 446 s each on 8 vCPUs (Intel Xeon)."]}